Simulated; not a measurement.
{"formula": "YRh2IrGa4", "space_group": "R-3m", "property": "optical response and colour of a metal", "method": {"name": "r²SCAN", "program": "dft", "known_error": "In our tests on 21 metals, its reflectance near 633 nm missed the measured one by 4 percentage points in the median, but by 19 to 28 in copper, TiN and AuAl₂, and in an earlier test by 38 in VN."}, "notes": ["The spectrum is that of independent particles, without local fields or spin–orbit coupling. The free electrons' damping isn't calculated, but taken as 0.1 eV. The transitions between bands are smeared by 0.1 eV, and their lifetimes, which would smooth peaks and dips, are left out.", "A reflectance is a flat surface's at normal incidence, and the colour is that of its mirror reflection in daylight. They and ε are means over polarisations. The film is free-standing and has that mean ε, and the sunlight is AM1.5G. The sphere is far smaller than the wavelength, and a value for a range is a mean over photon energy.", "The lowest plasmon is taken as the first energy at which ε₁ rises through zero with an ε₂ under 2, or under 5 if that zero is sharp. The strongest peak of energy loss can lie far higher. Over 8 eV ε₁ often grazes zero, so the plasmon can be many eV wide, and another zero could have counted. Its energy hasn't been tested against measurement."], "values": {"unscreened_plasma_energy_of_free_electrons_eV": 4.37, "least_unscreened_plasma_energy_over_polarisations_eV": 2.36, "polarisation_of_plasmon_and_onset": "across c", "lowest_plasmon_eV": 17.7, "interband_onset_eV": null, "reflectance_percent": {"450 nm": 44, "550 nm": 48, "633 nm": 49, "650 nm": 49}, "permittivity_at_633_nm": {"ε1": 2.1, "ε2": 16}, "interband_ε2": {"0.5 eV": 27, "0.75 eV": 19, "1 eV": 30, "1.25 eV": 25, "1.5 eV": 21, "2 eV": 17, "3 eV": 12, "5 eV": 7.1}, "colour_CIELAB": {"L*": 75, "a*": -1, "b*": 5, "C*": 5}, "sunlight_absorbed_by_an_opaque_piece_percent": 46, "daylight_through_a_10_nm_film_percent": 28, "width_of_hyperbolic_range_eV": 0.0, "absorption_of_a_small_sphere_in_water_um2_per_um3": {"400 to 700 nm": 17, "700 to 1350 nm": 5.6}, "mean_interband_ε2_from_800_to_2500_nm": 24}, "structure": {"cell": {"a": 4.192, "c": 25.815}, "sites": [["Y", "3a", 0, 0, 0], ["Rh", "6c", 0, 0, 0.2357], ["Ir", "3b", 0, 0, 0.5], ["Ga", "6c", 0, 0, 0.1313], ["Ga", "6c", 0, 0, 0.3999]], "relaxed_in": "r²SCAN", "starting_structure": "a calculated one from the Alexandria database"}, "ground_state": {"method": "r²SCAN", "program": "dft", "energy_above_hull_meV_per_atom": 107, "magnetic_order": "none"}, "notes_on_the_results": {"notes": ["The free electrons' plasma energy is 4.37 eV (5.1 across c and 2.4 along c). The plasmon is given for light polarised across c, where the crystal conducts best. That polarisation's ε₁ first rises through zero at 1.88 eV, but with an ε₂ of 15 that is too damped to count as a plasmon. The lowest zero that is sharp, or has little loss, is the plasmon at 17.70 eV.", "Up to 8 eV, the mean ε₂ of the transitions between bands has local peaks of 30 at 1.0 eV and 8.4 at 7.4 eV. For light polarised across c, the ε₂ of the transitions between bands is already over 1 at 0.3 eV, the lowest energy that is looked at, so no onset is given. A clear window, in which it stays under 1 just above the plasmon, is looked for only where the plasmon lies under 5 eV.", "At 633 nm, depending on the polarisation, it reflects 48% across c and 50% along c, a contrast of 2 points.", "The absorption of a small sphere of it in water has no strong, clear peak between 0.5 and 5 eV, but rises to 45 μm² per μm³ by 5 eV. The sphere's plasmon needs ε₁ near −3.5 and a small ε₂.", "From 0.50 eV to 1.88 eV, ε₁ is negative for one polarisation and positive for another, and that is the widest of several such stretches. But to count as hyperbolic it has to be larger in size than ε₂ in both, and no such range is 0.05 eV wide. Within that stretch it comes nearest at 0.75 eV, where ε is −17 + 26i across c and 12 + 20i along c."]}, "run_times": {"this_property": ["r²SCAN single point with independent-particle optics (8 atoms, 512 k-points, 118 bands, k·p interpolation between the k-points): 48 s on 4 vCPUs (AMD EPYC)."]}}